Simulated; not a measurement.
{"formula": "BaCu2S2", "space_group": "Pnma", "property": "spin–orbit splittings at the band edges", "method": {"name": "r²SCAN with spin–orbit coupling", "program": "dft", "known_error": "In our tests on 11 semiconductors with no atom heavier than tellurium, r²SCAN's split-off energies were typically 5% under the measured ones (in Carrier and Wei, arXiv:cond-mat/0403409), while its gaps are usually too narrow, and its spin splittings have had only one test against measurement (Sakano et al., arXiv:1205.3005)."}, "notes": ["The bands, and so the gap, were made self-consistent with spin–orbit coupling, with no atom moved.", "The crystal has an inversion, which with time reversal keeps every level twofold, so no band's spins are split.", "Coordinates of k are in the reciprocal axes of the conventional cell.", "The remaining notes are on the crystal's structure and ground state.", "A real form can lie above another if it is made at high pressure or temperature. DFT can also misrank two forms, as r²SCAN puts rutile above anatase, and hcp Co above bcc.", "r²SCAN puts Cu's and Ag's filled d levels too high, so such a compound's gap is typically 0.6 to 1.1 eV too narrow, and can close."], "values": {"r²SCAN_gap_without_the_coupling_eV": 1.33, "r²SCAN_gap_with_the_coupling_eV": 1.33, "valence_top_at": "Γ", "conduction_bottom_at": "near k = (0.12, 0, 0)", "valence_spin_splitting_meV": 0, "valence_spin_splitting_coefficient_α_eV_Å": 0, "conduction_spin_splitting_meV": 0, "conduction_spin_splitting_coefficient_α_eV_Å": 0}, "measured": ["Measured: band gap 2.3 eV (α)."], "structure": {"cell": {"a": 9.238, "b": 4.026, "c": 10.356}, "sites": [["Ba", "4c", 0.2394, 0.25, 0.1759], ["Cu", "4c", 0.0567, 0.25, 0.8858], ["Cu", "4c", 0.0828, 0.25, 0.4561], ["S", "4c", 0.3433, 0.25, 0.4586], ["S", "4c", 0.4814, 0.25, 0.8332]], "relaxed_in": "r²SCAN", "starting_structure": "a measured one from the Crystallography Open Database"}, "ground_state": {"method": "r²SCAN", "program": "dft", "energy_above_hull_meV_per_atom": 9, "magnetic_order": "none"}, "notes_on_the_results": {"notes": ["Without the coupling, neither edge is a threefold level that lies clear of the other bands, so no split-off energy is given.", "The remaining notes are on the crystal's structure and ground state.", "The crystal lies 9 meV per atom above another structure of this formula, one from our own calculations in space group P2_1/c."]}, "run_times": {"this_property": ["r²SCAN+SOC single point with band energies (20 atoms, 24 k-points, with a search for the band edges over many further k-points): 26 s on 16 vCPUs (AMD EPYC)."]}}